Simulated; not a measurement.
{"formula": "RbEr(SeO3)Cl2", "space_group": "P2_1/c", "property": "band gap", "method": {"name": "HSE06, without phonons or spin–orbit coupling", "program": "our DFT code", "known_error": "In our tests on crystals other than halides to which it gave 4 to 6 eV, HSE06 missed 14 measured band gaps by 0.4 eV on average, nearly always too narrow, and 28 edges of absorption by as much, either way."}, "notes": ["HSE06's band edges were sought on its k-mesh, at points where the ground state's bands lie at or near their edges, and where its own levels pointed to a narrower gap. So a place that symmetry doesn't fix is usually taken from those bands, and is only rough.", "Real 4f levels can lie within the gap, and absorb light below it.", "Coordinates of k are in the reciprocal axes of the conventional cell.", "The remaining notes are on the crystal's structure and ground state.", "Er is calculated as trivalent, with its 4f electrons held in the core, so their moment and levels are left out. Its PAW file is pslibrary's, regenerated with an added f projector that was set by agreement with VASP."], "structure": {"cell": {"a": 6.533, "b": 6.915, "c": 17.371, "beta": 104.96}, "sites": [["Rb", "4e", 0.2368, 0.1975, 0.0595], ["Er", "4e", 0.1371, 0.6494, 0.2591], ["Se", "4e", 0.3691, 0.154, 0.2945], ["Cl", "4e", 0.1036, 0.6569, 0.1059], ["Cl", "4e", 0.2417, 0.6321, 0.4151], ["O", "4e", 0.1803, 0.1742, 0.7562], ["O", "4e", 0.1859, 0.527, 0.7648], ["O", "4e", 0.4922, 0.6462, 0.274]], "relaxed_in": "r²SCAN", "starting_structure": "a calculated one from the Materials Project"}, "values": {"band_gap_eV": 5.95, "gap_type": "indirect", "valence_top_at": "near k = (0.12, 0.33, 0)", "conduction_bottom_at": "zone-boundary point k = (0.5, 0, 0)", "least_direct_gap_eV": 6.02, "least_direct_gap_at": "zone-boundary point k = (0.5, 0, 0)"}, "ground_state": {"method": "r²SCAN", "program": "our DFT code", "energy_above_hull_meV_per_atom": 0, "band_gap_eV": 4.94, "magnetic_order_without_4f_moments": "none"}, "run_times": {"this_property": ["Our DFT code, HSE06 single point with band energies (32 atoms, 9 k-points, bands at 8 k-points): 13 min on 16 vCPUs (AMD EPYC)."]}}